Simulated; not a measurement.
{"formula": "Ce3Si2S8I", "space_group": "C2/c", "property": "magnetic ordering temperature, exchange couplings and magnons", "method": {"name": "r²SCAN fit to collinear orders' energies, with a classical Monte Carlo", "program": "The DFT code and UppASD 6.0.2", "known_error": "Our tests had too few crystals with such spins to give its error."}, "notes": ["These values belong to the calculated collinear order, which may well not be the real one, and another order would have others.", "The Curie–Weiss temperature is much rougher than an ordering temperature, and can have the wrong sign where couplings compete.", "With the same couplings, quantum spins S would have mean-field and Curie–Weiss temperatures (S + 1)/S times as large as these classical ones.", "An element's sites are numbered as they come in the structure.", "The remaining notes are on the crystal's structure and ground state.", "r²SCAN leaves the 4f electron of trivalent Ce at the Fermi level, which can make an insulator a metal. A partly filled 4f shell has several states in r²SCAN, and a calculation can end in one that is up to 0.1 eV per atom above the lowest.", "r²SCAN can choose the wrong magnetic order, or give one to a crystal that really has none."], "caution": "Some of these results are doubtful; see the notes after them.", "structure": {"cell": {"a": 16.064, "b": 7.899, "c": 10.93, "beta": 97.71}, "sites": [["Ce", "4e", 0, 0.0963, 0.25], ["Ce", "8f", 0.1985, 0.3765, 0.6817], ["Si", "8f", 0.16, 0.0363, 0.0302], ["S", "8f", 0.0691, 0.1528, 0.5448], ["S", "8f", 0.1451, 0.2437, 0.1463], ["S", "8f", 0.1501, 0.098, 0.8407], ["S", "8f", 0.2187, 0.4313, 0.4146], ["I", "4e", 0, 0.5137, 0.25]], "relaxed_in": "r²SCAN", "starting_structure": "a measured one from the Crystallography Open Database"}, "values": {"curie_temperature_K": null}, "ground_state": {"method": "r²SCAN", "program": "dft", "energy_above_hull_meV_per_atom": 0, "magnetic_order": "ferrimagnetic"}, "notes_on_the_results": {"notes": ["Because of the f moments of Ce, none of the figures below is given as a value.", "The couplings are from the energies of collinear orders, with the relaxed crystal held. 41 runs were made, in cells of up to 56 atoms, of which 9 are left out, for moments that changed their sizes or directions. The k-meshes have 18 to 30 points.", "They are fitted to E = −Σ J e·e over pairs of unit vectors, so a positive J favours parallel spins. There are 24 couplings, out to 9.1 Å, which take in those of longer bonds. Of the couplings, 4 are too small to tell from none, and taken as none. The fit misses the energies by 0.47 meV per spin, where those energies span 9.4 meV per spin. So large a misfit could hide weak couplings that matter, so the results are rough. The spins are Ce1 1.0 and Ce2 1.0 μB, by the orders' net moments. Spin–orbit coupling is left out, and the functional describes the f moments of Ce badly, so what follows may be far from the truth.", "The chief couplings in meV, each with the first atom's number of such neighbours and how their spins lie: Ce2–Ce2 −0.47 (2 at 4.46 Å, half opposed), −8.8 (2 at 5.80 Å, half opposed), −2.8 (1 at 6.74 Å, half opposed), −1.0 (1 at 7.22 Å, half opposed), −1.9 (1 at 7.31 Å, half opposed), +5.9 (2 at 7.90 Å, parallel), +10.0 (2 at 8.08 Å, half opposed), +29.5 (2 at 8.95 Å, parallel), −28.0 (2 at 8.95 Å, parallel); Ce1–Ce2 +0.7 (2 at 4.80 Å, 25% opposed), +3.5 (2 at 5.03 Å, 25% opposed), −2.8 (2 at 5.36 Å, 25% opposed), −0.7 (2 at 5.77 Å, 25% opposed), −5.0 (2 at 7.41 Å, 25% opposed), +4.4 (2 at 7.55 Å, 25% opposed), −3.5 (2 at 7.68 Å, 25% opposed), +3.6 (2 at 7.79 Å, 25% opposed); Ce1–Ce1 −13.0 (2 at 5.67 Å, parallel), −8.1 (2 at 7.90 Å, parallel), +11.2 (2 at 8.40 Å, parallel).", "All of one atom's couplings add up to: Ce1 −19.6, Ce2 +15.0 meV. In such a sum each counts as positive where it favours this order. In the model, parallel spins lie 1.3 meV per spin above this order, with the structure held.", "Cooled in UppASD, the model ends in a spiral or canted state, 52 meV per spin below this order. That gain is 96.8% of the cooled state's energy. In that state the Ce1–Ce1 pairs at 5.67 Å that are parallel in this order have a mean cosine of −1.00, and the Ce2–Ce2 pairs at 8.95 Å that are parallel in this order have a mean cosine of 0.00.", "In a classical Monte Carlo (UppASD) the cooled state orders at 269 K, against 436 K in mean field. That state isn't the collinear order that was calculated. The order's stiffness depends on distant couplings, which stand in for all longer ones, so the Monte Carlo's figure is rough. The Curie–Weiss temperature is +3.2 K. In a ferrimagnet the Curie–Weiss temperature describes only the susceptibility far above the transition, and says little about the transition itself.", "The fit has strong couplings of opposite signs at about 9.0 Å. They may stand in for a longer bond that it lacks, in which case its ordering temperature and magnons may be far off.", "The remaining notes are on the crystal's structure and ground state.", "Beside the open 4f shell of trivalent Ce, the gap in r²SCAN usually opens at the 4f levels, and one of this size was typically a third of HSE06's in our tests."]}, "run_times": {"this_property": ["r²SCAN single point, 31 runs (spin-polarised): from 4.5 min to 68 min (both of those: 56 atoms, 18 k-points) on 16 vCPUs, summing to 12 h.", "r²SCAN single point, 10 runs (56 atoms, 18 k-points, spin-polarised): 29 min to 2.2 h each on 32 vCPUs (AMD EPYC), summing to 10 h.", "r²SCAN single point, with its SCF unconverged, 14 runs (56 atoms, 18 k-points, spin-polarised): 6.4 to 29 min each on 16 vCPUs (AMD EPYC), summing to 4.2 h.", "UppASD, classical Heisenberg Monte Carlo temperature scan with the model's ground state (6 spins and 68 couplings per cell, supercells of some thousands of spins): 35 s on 16 vCPUs (AMD EPYC).", "Together these used 582 vCPU-hours."]}}